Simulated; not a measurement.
{"material": "amorphous Si₆₅Al₃₅ oxynitride with 22% N", "nominal_atomic_percent": {"Al": 13.24, "N": 13.68, "O": 48.5, "Si": 24.58}, "how_its_cells_were_made": "The learned potential PET-MAD-S 1.6 cooled 6 melts of about 100 atoms (starting temperature 3800 to 4100 K) at 85 to 90 K/ps, with its pressure corrected to DFT's, to 45% of their starting temperature, and then to 300 K in a few ps. VASP, in r²SCAN+rVV10 without spin, then relaxed each glass's atoms and volume at 0 K. Springs kept the hot anions from pairing. So fast a quench leaves more disorder than a real glass has, and the composition may really crystallise or unmix.", "cell": "Number 1 of 6. One cell's values scatter about the glass's.", "atoms_in_the_cell": {"Al": 13, "N": 13, "O": 48, "Si": 24}, "structure": {"method": "A learned potential's quench, last relaxed in r²SCAN+rVV10 by our DFT code.", "cubic_cell_side_angstrom": 10.58, "positions_angstrom": {"Al": [[8.82, 10.2, 7.55], [8.97, 5.05, 7.89], [8.97, 8.54, 5.19], [3.58, 8.96, 5.89], [7.12, 10.31, 1.99], [7.95, 6.31, 10.58], [8.1, 6.26, 3.09], [0.79, 7.97, 3.81], [10.39, 10.38, 2.72], [7.2, 0.92, 9.63], [2.61, 1.52, 6.8], [8.05, 1.07, 4.95], [6.39, 8.58, 9.06]], "N": [[6.77, 2.47, 8.73], [1.19, 2.61, 7.16], [9.39, 3.48, 8.56], [5.03, 1.57, 2.53], [7.59, 7.57, 4.37], [5.11, 3.24, 0.82], [4.03, 9.96, 3.57], [0.72, 2.21, 9.94], [3.71, 5.49, 1.66], [8.52, 1.81, 10.52], [5.02, 4.1, 3.7], [3.39, 0.81, 0.18], [9.09, 4.79, 3.77]], "O": [[3.15, 4.2, 9.78], [2.83, 0.12, 5.74], [6.91, 7.63, 10.38], [0.54, 0.86, 1.27], [9.25, 1.89, 3.96], [7.5, 10.02, 8.74], [2.2, 8.69, 4.66], [6.61, 7.45, 7.72], [9.91, 3.13, 1.75], [7.52, 2.3, 6.05], [8.33, 10.17, 5.87], [9.69, 5.5, 6.48], [7.38, 3.03, 2.6], [7.72, 4.61, 10.36], [2.29, 9.35, 9.34], [8.8, 10.35, 1.97], [3.04, 3.05, 5.62], [5.61, 6.16, 5.75], [7.24, 4.8, 7.38], [6.56, 5.74, 2.3], [4.96, 1.59, 5.07], [5.31, 3.57, 6.52], [0.39, 8.67, 2.09], [9.08, 6.4, 9.04], [4.91, 9.51, 9.25], [5.28, 8.8, 5.57], [4.96, 5.44, 8.3], [5.93, 9.04, 2.03], [9.4, 8.53, 7.4], [3.18, 8.07, 7.23], [1.17, 6.68, 0.69], [1.02, 4.63, 5.11], [3.09, 6.74, 9.4], [3.32, 8.11, 1.65], [0.9, 7.33, 8.25], [6.83, 0.27, 3.8], [10.2, 9.39, 4.25], [2.45, 2.97, 1.33], [10.04, 8.41, 10.15], [4.85, 7.18, 3.56], [9.94, 0.84, 7.97], [10.19, 7.02, 4.69], [3.47, 0.86, 8.12], [1.75, 6.62, 3.19], [6.19, 0.58, 0.49], [9.07, 6.78, 1.45], [2.52, 5.05, 7.33], [1.36, 0.49, 3.45]], "Si": [[5.21, 0.59, 3.83], [2.44, 6.69, 1.76], [4.52, 8.63, 2.58], [5.79, 3.11, 2.43], [1.79, 3.96, 6.35], [5.02, 5.62, 2.8], [8.09, 3.21, 9.64], [3.41, 5.34, 8.67], [10.04, 1.98, 0.58], [10.44, 7.64, 0.96], [0.01, 2.29, 8.36], [2.36, 7.92, 8.58], [9.99, 7.71, 8.67], [8.96, 3.23, 3.07], [6.03, 7.52, 4.93], [3.58, 4.02, 0.75], [6.74, 3.11, 7.19], [3.57, 10.38, 9.33], [1.89, 1.67, 0.48], [4.62, 3.19, 5.12], [2.45, 10.26, 4.19], [6.06, 6.01, 7.31], [4.82, 1.48, 0.87], [10.15, 5.39, 4.97]]}}, "density": {"method": "The volume that VASP's r²SCAN+rVV10 gave after the learned potential's quench.", "known_error": "It was 4% from the measured density (root mean square) in 45 oxide glasses and dense films.", "g_per_cm3": 2.77}, "thermal_conductivity": {"method": "Calculated by the harmonic theory of Allen and Feldman, in r²SCAN+rVV10 without spin, by our plane-wave PAW DFT code. That relaxed the cell's atoms again at its volume, to 0.003 eV/Å, and found its force constants by perturbation theory, at 500 eV and Γ. They were interpolated to 4×4×4 wavevectors, with the long-ranged forces of the Born charges. A mode's diffusivity sums its couplings to the others by the heat flux, and we gave that sum's delta function a Gaussian's standard deviation of 1.6 meV, which is four spacings of the lower half of the modes. The modes have Bose–Einstein statistics, and the structure is frozen at every temperature. Anharmonicity, the long free paths of sound waves, any electrons' heat and a film's interfaces are left out.", "known_error": "It usually reads low, and it failed its check on films. For about 55 bulk oxide glasses at room temperature, it gave a median 0.8 of the measured value, and 0.65 to 1.1 for eight in ten. About a quarter of those were measured as diffusivities, which we multiplied by our own heat capacities. For 19 oxide and nitride films the median was 0.8 too, but that range was 0.5 to 1.6, and it predicted the changes between one laboratory's films no better than assuming none. In–Zn and In–Ga–Zn oxides read 0.45 to 0.75, and no oxide of Hf or Zr could be checked. Other temperatures are nearly unchecked, and the cold values can be much lower still, as Si₃N₄'s was at 100 K.", "at_300_k_w_per_m_k": 1.19, "along_x_y_and_z_at_300_k_w_per_m_k": [1.23, 1.24, 1.08], "by_temperature_w_per_m_k": {"100 K": 0.499, "150 K": 0.756, "200 K": 0.945, "250 K": 1.08, "300 K": 1.19, "400 K": 1.33, "500 K": 1.41, "600 K": 1.46}}, "dielectric_response": {"method": "Perturbation theory in r²SCAN+rVV10 by our DFT code, on a shifted 2×2×2 mesh, with the ions' part from the harmonic modes at Γ. One soft mode can dominate that part in a cell.", "known_error": "These weren't themselves checked against measurements. In 356 oxide cells both constants were a median 2% above those of a method in VASP, whose static constant erred by about 25% against measured oxides. That one was 1.6 to 1.8 times too high for five of nine films with much La or Zr, and only 0.4 to 0.6 of the four highest measured constants, those of Nb₂O₅, SrTa₂O₆, LaLuO₃ and a bismuth borate.", "electronic_dielectric_constant": 2.79, "static_dielectric_constant": 6.33, "mean_born_charges_e": {"Al": 2.8, "N": -2.09, "O": -1.79, "Si": 3.19}}, "run_times": ["r²SCAN+rVV10 relaxation, perturbation theory with a field and Allen–Feldman sums in our DFT code (98 atoms): 345 s on 16 vCPUs (AMD EPYC)."]}